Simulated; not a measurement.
{"formula": "Tl3UGe2Te6", "space_group": "C2/m", "property": "magnetic ground state among collinear orders", "method": {"name": "r²SCAN+rVV10", "program": "dft", "known_error": "On compounds of Ce, Yb and the actinides in our tests, it told rightly whether a magnet has a net moment or is an antiferromagnet in 29 of 41, and gave moments to 30 of 43 that have no magnetic order. Its competing phases and elements may have used any of our builds. Put on one zero, their energies agreed within 0.13 meV per atom in nine of ten, but about one magnetic run in fifty ended in another state."}, "notes": ["The moments are spins alone, and a site's is that within a sphere whose radius is about 0.4 of its atom's shortest bond.", "A label such as Te1 counts that element's sites, in the structure's order.", "The values with spin–orbit coupling rest on a further run, with no atom moved and the spins started along c. All the others leave it out. A small change in an actinide's spin doesn't show that the coupling matters little.", "A partly filled 5f shell has several states in r²SCAN, and a calculation can end in one that is up to 0.1 eV per atom above the lowest, with another gap and another ranking of the magnetic orders.", "The moments on uranium are the spins alone, without the orbital moment, which opposes the spin and is usually as large or larger. The real moments on uranium, and their order, may be quite different, or they may vanish.", "The fillings of the 5f orbitals in these states weren't compared, so some of the difference between them may not be a coupling of the spins."], "caution": "Some of these results are doubtful; see the notes after them.", "structure": {"cell": {"a": 7.578, "b": 13.116, "c": 8.215, "beta": 107.87}, "sites": [["Tl", "2a", 0, 0, 0], ["Tl", "4g", 0, 0.3332, 0], ["U", "2d", 0, 0.5, 0.5], ["Ge", "4h", 0, 0.1677, 0.5], ["Te", "4i", 0.2384, 0, 0.7098], ["Te", "8j", 0.2346, 0.3337, 0.7064]], "relaxed_in": "r²SCAN+rVV10", "starting_structure": "a calculated one from the Alexandria database"}, "values": {"magnetic_order": "antiferromagnetic", "kind_of_order_is_decided_in_this_method": true, "net_moment_μB_per_formula_unit": 0.0, "site_moments_μB": {"U": [1.77, -1.77], "Te1": [0.06, -0.06], "Te2": [0.08, -0.08]}, "with_spin_orbit": {"sizes_of_spin_moments_μB": {"U": 1.59}}, "without_it_on_the_same_k_points": {"sizes_of_spin_moments_μB": {"U": 1.78}}, "list_of_orders": [{"order": "the ground state's order (spins opposed in none of the U–U pairs at 7.57 Å and all at 8.23 Å)", "energy_meV_per_magnetic_atom": -20}, {"order": "spins opposed in half of the U–U pairs at 7.57 Å and none at 8.23 Å", "energy_meV_per_magnetic_atom": -19.4}, {"order": "spins opposed in all of the U–U pairs at 7.57 Å and all at 8.23 Å", "energy_meV_per_magnetic_atom": -19.3}, {"order": "spins opposed in all of the U–U pairs at 7.57 Å and none at 8.23 Å", "energy_meV_per_magnetic_atom": -14.3}, {"order": "parallel spins", "energy_meV_per_magnetic_atom": 0}]}, "ground_state": {"method": "r²SCAN+rVV10", "program": "dft", "energy_above_hull_meV_per_atom": 41}, "notes_on_the_results": {"notes": ["By their coarse meshes of k-points, the list's energies can be several meV off.", "Spins are parallel out to 7.58 Å, and opposed in all of the U–U pairs at 8.21 Å and in all at 9.31 Å. The spins form alternating (001) layers, 7.8 Å apart. With its spins parallel, the net moment is 1.00 μB per formula unit, which counts the spin outside the spheres too.", "This is the lowest state found from seven collinear starts. The list's distances and energies, per U, are from rougher runs with fewer k-points, on the structure relaxed from parallel spins. With the two compared states relaxed and with the full k-points, this state lies 21 meV per U below parallel spins. The list leaves out further states, from −13.3 up. In the list, the state at 0 is a metal.", "The ground state's band edges weren't searched for again with spin–orbit coupling, so its gap with that may be too wide.", "In r²SCAN+rVV10, a gap as narrow as this crystal's is often half the real one, or less."]}}